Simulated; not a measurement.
{"formula": "YZrIn6", "space_group": "P4/mmm", "property": "plasma frequency and Fermi velocity", "method": {"name": "r²SCAN", "program": "The DFT code and BoltzTraP2 26.3.1", "known_error": "In our tests on 28 metals, its plasma frequencies missed the measured ones by 13% in the median and were mostly too high, most of all in the magnets Fe and FeSn, at 1.7 and 2.6 times the measured."}, "notes": ["BoltzTraP2 interpolated the bands from 12915 irreducible k-points. The sums over the Fermi surface are at 300 K, without spin–orbit coupling. The plasma frequency is Drude's, unscreened. All electrons are taken to have one mean free path λ, which isn't calculated. Correlations that make electrons heavier are left out."], "values": {"plasma_frequency_eV": 5.13, "rms_fermi_velocity_1e5_m_per_s": 8.26, "resistivity_times_mean_free_path_1e-16_ohm_m2": 16.9, "lowest_plasma_frequency_eV": 5.1, "highest_plasma_frequency_eV": 5.18, "resistivity_times_mean_free_path_along_best_axis_1e-16_ohm_m2": 16.9, "resistivity_times_mean_free_path_along_worst_axis_1e-16_ohm_m2": 16.9}, "structure": {"cell": {"a": 4.552, "c": 9.045}, "sites": [["Y", "1a", 0, 0, 0], ["Zr", "1b", 0, 0, 0.5], ["In", "1c", 0.5, 0.5, 0], ["In", "1d", 0.5, 0.5, 0.5], ["In", "4i", 0, 0.5, 0.2563]], "relaxed_in": "r²SCAN", "starting_structure": "a calculated one from the Alexandria database"}, "ground_state": {"method": "r²SCAN", "program": "dft", "energy_above_hull_meV_per_atom": 19, "magnetic_order": "none"}, "notes_on_the_results": {"notes": ["The plasma frequency is 5.10 eV in the ab plane and 5.18 along c, with a root mean square of 5.13. On their own k-mesh, these sums have 0.35 states per eV and atom at the Fermi level."]}, "run_times": {"this_property": ["r²SCAN single point with band energies, 2 runs (8 atoms, 216 k-points): 14 s (bands at 50 k-points) and 20 s (bands at 108 k-points) on 4 vCPUs (AMD EPYC).", "r²SCAN single point with band energies, 16 runs (8 atoms, 216 k-points): from 11 s (bands at 264 k-points) to 59 s (bands at 2,320 k-points) on 16 vCPUs (AMD EPYC), summing to 7.8 min.", "BoltzTraP2, band interpolation and Boltzmann transport, 5 runs (8 atoms, 5 bands): from 8 s (108 irreducible k-points) to 29 s (1,738 irreducible k-points) on 4 vCPUs (AMD EPYC), summing to 70 s.", "BoltzTraP2, band interpolation and Boltzmann transport, 2 runs (8 atoms, 5 bands): 1.8 min (4,641 irreducible k-points) and 17 min (12,915 irreducible k-points) on 32 vCPUs.", "Together these used 12 vCPU-hours."]}}